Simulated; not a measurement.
{"formula": "Sr2ZnAl4Si3", "space_group": "P-4m2", "property": "Bader charges", "method": {"name": "r²SCAN, with Bader's analysis of the density", "program": "our DFT code", "known_error": "In our tests on over 100 crystals, our DFT code's and VASP's mean charges of an element differed by 0.01 e in the median, and by about 0.3 e at most, in perchlorates, where our DFT code's match a calculation with all the electrons."}, "notes": ["Sites are numbered by element in the order of the structure's list, and are given only where an element's atoms differ by 0.05 e or more.", "A Bader charge is not an oxidation state: in a salt it's usually smaller, and in an alloy it also counts how the atoms share the space.", "Our own script averages the atoms' charges, and gives any maximum of the density on a bond between two like atoms of a non-metal or metalloid to those atoms.", "Electrons between the atoms, as in an electride, count as an atom's unless the density has a maximum there."], "structure": {"cell": {"a": 4.492, "c": 10.201}, "sites": [["Sr", "2g", 0, 0.5, 0.2402], ["Zn", "1a", 0, 0, 0], ["Al", "1c", 0.5, 0.5, 0.5], ["Al", "1d", 0, 0, 0.5], ["Al", "2g", 0, 0.5, 0.8763], ["Si", "1b", 0.5, 0.5, 0], ["Si", "2g", 0, 0.5, 0.6257]], "relaxed_in": "r²SCAN", "starting_structure": "a calculated one from the Alexandria database"}, "values": {"mean_charges_e": {"Sr": 1.35, "Zn": -1.08, "Al": 1.29, "Si": -2.26}, "charges_of_unlike_sites_e": {"Al1": 1.38, "Al2": 1.38, "Al3": 1.2, "Si1": -1.83, "Si2": -2.47}, "mean_basin_volumes_Å3": {"Sr": 19.0, "Zn": 23.2, "Al": 11.7, "Si": 32.6}}, "ground_state": {"method": "r²SCAN", "program": "our DFT code", "energy_above_hull_meV_per_atom": 88, "magnetic_order": "none"}, "run_times": {"this_property": ["Our DFT code, r²SCAN single point with Bader charges (10 atoms, 432 k-points): 31 s on 4 vCPUs (AMD EPYC)."]}}